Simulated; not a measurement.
{"formula": "Zn2OSe", "space_group": "I-42d", "property": "spin–orbit splittings at the band edges", "method": {"name": "r²SCAN with spin–orbit coupling", "program": "dft", "known_error": "In our tests on 11 semiconductors with no atom heavier than tellurium, r²SCAN's split-off energies were typically 5% under the measured ones (in Carrier and Wei, arXiv:cond-mat/0403409), while its gaps are usually too narrow, and its spin splittings have had only one test against measurement (Sakano et al., arXiv:1205.3005)."}, "notes": ["The bands, and so the gap, were made self-consistent with spin–orbit coupling, with no atom moved.", "Coordinates of k are in the reciprocal axes of the conventional cell.", "The remaining notes are on the crystal's structure and ground state.", "The gap of an oxide of Zn, Cd, In or tetravalent Sn in r²SCAN is often half the real one."], "caution": "Some of these results are doubtful; see the notes after them.", "structure": {"cell": {"a": 5.092, "c": 10.129}, "sites": [["Zn", "8d", 0.176, 0.25, 0.125], ["O", "4a", 0, 0, 0], ["Se", "4b", 0, 0, 0.5]], "relaxed_in": "r²SCAN", "starting_structure": "a calculated one from the Alexandria database"}, "values": {"r²SCAN_gap_without_the_coupling_eV": 1.15, "r²SCAN_gap_with_the_coupling_eV": 1.13, "valence_top_at": "near k = (0.11, 0, 0.01)", "conduction_bottom_at": "Γ", "valence_spin_splitting_meV": 28, "valence_spin_splitting_coefficient_α_eV_Å": 0.11, "conduction_spin_splitting_meV": 0, "conduction_spin_splitting_coefficient_α_eV_Å": "under 0.05"}, "ground_state": {"method": "r²SCAN", "program": "dft", "energy_above_hull_meV_per_atom": 102, "magnetic_order": "none"}, "notes_on_the_results": {"notes": ["Without the coupling, the valence edge at Γ has three levels within 365 meV. With it, the second pair of levels there lies 326 meV lower than the first, and the third 465 meV lower. The closest fit to one threefold level has a split-off energy of 185 meV. That doesn't count as a value, since levels so far apart may be unrelated, and fit by chance.", "Without the coupling, the conduction edge isn't a threefold level that lies clear of the other bands, so it gets no split-off energy.", "Spins at the valence edge: the band's two branches lie 28 meV apart. The edge lies 0.142 Å⁻¹ from Γ, where time reversal makes them meet, and 8.0 meV higher than the band there. Near Γ they part by 2αk, with a linear coefficient α of 0.11 eV Å across [0 0 1] and next to nothing along it. The spins turn the opposite way to k as k goes round the point, in Dresselhaus's pattern. Their component along any one axis makes up at most 50% of their squared length, with each direction of k weighted by its splitting squared. By the same measure, Rashba's pattern makes up 0%.", "Spins at the conduction edge: the band's two branches lie within 1 meV of each other. Near Γ they have no splitting that is linear in k, or one with a coefficient under 0.05 eV Å."]}, "run_times": {"this_property": ["r²SCAN+SOC single point with band energies (8 atoms, 75 k-points, with a search for the band edges over many further k-points): 11 s on 16 vCPUs (AMD EPYC)."]}}